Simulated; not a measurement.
{"formula": "Li4ZrTiO6", "space_group": "C2", "property": "spin–orbit splittings at the band edges", "method": {"name": "r²SCAN with spin–orbit coupling", "program": "dft", "known_error": "In our tests on 11 semiconductors with no atom heavier than tellurium, r²SCAN's split-off energies were typically 5% under the measured ones (in Carrier and Wei, arXiv:cond-mat/0403409), while its gaps are usually too narrow, and its spin splittings have had only one test against measurement (Sakano et al., arXiv:1205.3005)."}, "notes": ["The bands, and so the gap, were made self-consistent with spin–orbit coupling, with no atom moved.", "Coordinates of k are in the reciprocal axes of the conventional cell.", "The remaining notes are on the crystal's structure and ground state.", "In a wide-gap oxide of Ti, V, Nb, Ta, Mo or W, the gap in r²SCAN is typically 0 to 15% below the measured edge of absorption, by our tests."], "values": {"r²SCAN_gap_without_the_coupling_eV": 3.85, "r²SCAN_gap_with_the_coupling_eV": 3.85, "valence_top_at": "near k = (0.25, 0.13, −0.06)", "conduction_bottom_at": "zone-boundary point k = (0, 1, 0)", "valence_spin_splitting_meV": 3, "conduction_spin_splitting_meV": 0, "conduction_spin_splitting_coefficient_α_eV_Å": "under 0.05"}, "structure": {"cell": {"a": 5.229, "b": 9.084, "c": 5.127, "beta": 109.44}, "sites": [["Li", "2a", 0, 0, 0], ["Li", "2a", 0, 0.3149, 0], ["Li", "2a", 0, 0.6879, 0], ["Li", "2b", 0, 0.1654, 0.5], ["Zr", "2b", 0, 0.4992, 0.5], ["Ti", "2b", 0, 0.834, 0.5], ["O", "4c", 0.2226, 0.6719, 0.7354], ["O", "4c", 0.2364, 0.837, 0.2709], ["O", "4c", 0.2385, 0.982, 0.7298]], "relaxed_in": "r²SCAN", "starting_structure": "a calculated one from the Open Quantum Materials Database"}, "ground_state": {"method": "r²SCAN", "program": "dft", "energy_above_hull_meV_per_atom": 22, "magnetic_order": "none"}, "notes_on_the_results": {"notes": ["Without the coupling, neither edge is a threefold level that lies clear of the other bands, so no split-off energy is given.", "Spins at the valence edge: the band's two branches lie 2.8 meV apart. The edge is a valley away from the k-points at which time reversal makes them meet, so it has no linear coefficient. Of such points the band comes nearest to the edge at Γ, 57 meV lower, near which its branches part by 2αk, with α of 0.16 eV Å along [1 0 −3] and next to nothing across it.", "Spins at the conduction edge: the band's two branches lie within 1 meV of each other. Near the zone-boundary point k = (0, 1, 0) they have no splitting that is linear in k, or one with a coefficient under 0.05 eV Å."]}, "run_times": {"this_property": ["r²SCAN+SOC single point with band energies (12 atoms, 100 k-points, with a search for the band edges over many further k-points): 8 s on 16 vCPUs (AMD EPYC)."]}}